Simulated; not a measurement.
{"title": "H₂O breaking the Si–O back bond of (*O)₂Si(OH)₂, on amorphous SiO₂ with 1.4 free OH per nm² (after 1 H₂O), at site 1", "sort": "cleavage of a back bond", "process": "chemical etching, by neutral molecules or atoms in a vacuum, with no ions, light or solvent", "equation": "(*O)₂Si(OH)₂ + H₂O(g) → (*O)Si(OH)₃ + *OH", "notation": "A star marks an atom that is bound to the rest of the solid, a dot a dangling bond, and (g) one molecule or atom in the gas.", "surface": "amorphous SiO₂ with 1.4 free OH per nm². The surface had already been through (*O)₃Si(OH) + H₂O(g) → (*O)₂Si(OH)₂ + *OH. Each earlier step gave the lowest such product that a search found, whatever its barrier. The values are those of this slab's site 1 alone, and a glass's other sites can differ widely, even with the same formula.", "molecules": ["H₂O, water"], "series": [{"series": "A molecule breaks one of a surface atom's bonds (the etchant: H₂O; the surface: amorphous SiO₂ with 1.4 free OH per nm²; the site: 1; the bond: to *O (a back bond); the atom's end groups: (OH)₂; the atom's bonds to the solid: 2; the earlier steps: 1 × H₂O)", "what_changes": "the proton's relay", "here": "none"}, {"series": "A molecule breaks one of a surface atom's bonds (the etchant: H₂O; the proton's relay: none; the atom's end groups: (OH)₂; the atom's bonds to the solid: 2; the earlier steps: 1 × H₂O; the kind of bond: one to the solid)", "what_changes": "the surface and its site, and where an atom has unlike bonds the one that breaks", "here": "amorphous SiO₂ with 1.4 free OH per nm²; site 1; (*O)₂Si(OH)₂; bond to *O (a back bond)"}, {"series": "A molecule breaks one of a surface atom's bonds (the etchant: H₂O; the proton's relay: none; the surface: amorphous SiO₂ with 1.4 free OH per nm²; the site: 1; the atom's end groups at first: (OH); the kind of bond: one to the solid; the earlier steps' gas: H₂O)", "what_changes": "the number of earlier steps on that atom", "here": "1, (*O)₂Si(OH)₂, bond to *O (a back bond)"}], "method": {"slab": "The slab was cut from a glass that the learned potential PET-MAD-S 1.6 quenched from the melt, and that r²SCAN+rVV10 relaxed to zero stress. Its lower part is held, and the cut bonds there are capped with H or OH. That potential chose which silanols to condense, and annealed the top, and r²SCAN+rVV10 then chose among several forms. For this record DFT relaxed all but the 34 held atoms of the slab's 98 (Si₂₉H₁₀O₅₉), in a periodic cell of 12.05 by 12.04 Å at 91° (1.45 nm²) that is 25 Å high. The cell's sides and the held atoms' places were set beforehand, with our DFT code, another plane-wave PAW code.", "dft": "Plane-wave PAW DFT in VASP 6.6.1, with a cutoff of 500 eV, the Γ point alone, Gaussian smearing of 0.01 eV and a dipole correction. Each gas is one molecule in a box, at the same cutoff. The PAW datasets are VASP's H_GW, O_GW_new and Si, whose projectors are applied in real space on slabs. Structures were converged on r²SCAN+rVV10's own forces, to 0.03 eV/Å unless a doubt says otherwise, by our optimiser, in which a learned potential only chooses the next point. Each energy is then a single point from a fresh start, with its total moment held at a whole number. Where a closed shell on a slab had orbitals that polarise easily, or a narrow gap, a start with opposed moments was tried too, and a triplet if that won, if the gap was narrow or, in r²SCAN+rVV10, if one atom had filled and empty levels close together. A molecule with a small gap was tried at other total moments. Other methods began from r²SCAN+rVV10's moments, and on a slab kept an open shell's total. The lowest state is given, and that search can miss a lower one. The values in HSE06-D3(BJ), rev-vdW-DF2 and RPBE are such single points on r²SCAN+rVV10's structures, and not those methods' own minima or saddles. RPBE has no dispersion term, so can put a state that dispersion binds, as it does a large adsorbed molecule, far too high. Short launches in RPBE start each run, seed its spins, and print the charges of r²SCAN+rVV10's orbitals, which they then hold still. Their energies and forces, of which VASP can warn, aren't used. HSE06's exact exchange is on VASP's coarser grid (PRECFOCK = Fast), which by an estimate puts about 1% of such cases off by 0.02 to 0.05 eV, or over 10% of a small value.", "search": "Paths were searched with the potential PET-MAD (PET-MAD-S 1.6, learned from r²SCAN without spin), with D3(BJ) added. From 2 choices of reacting atoms it relaxed 177 poses with the bonds half made, tried to climb from 26 of them to saddles, and drove the bonds from 16 other starts, and found 40 paths, repeats included. 9 of the lowest paths were then tried in DFT. The record gives one that runs downhill from the gas if there is one, and otherwise the lowest, preferring those without side reactions. Each saddle has a negative curvature in DFT, and was followed down on both sides. A lower path, or another reaction altogether, may exist. Any barrier between the gas and the path's start wasn't searched for in DFT. Beside those counts, a second search from 35 new starts, with another learned potential, offered DFT two further paths. The lowest product was also sought by a second search, from new starts.", "clusters": "A value “on a cluster” is the slab's in HSE06-D3(BJ), plus the named method's less HSE06-D3(BJ)'s on H18O10Si5, which is cut from each structure around the reacting atoms, with H on its 14 cut bonds. A gas is its own cluster. Those runs are PySCF's, all-electron and scalar-relativistic (X2C), with density fitting and no counterpoise correction. The functionals are in x2c-TZVPPall with added diffuse functions, and the VV10 and rVV10 terms are evaluated on densities that were converged without them. Whatever the cluster leaves out, such as most of a molecule's binding by dispersion, stays the hybrid's. As a test of the cut, the change from r²SCAN+rVV10 to HSE06-D3(BJ) in the barrier differs by 0.01 eV between cluster and slab, or 1% of that value. In six steps of deposition, ωB97M-V's values on a cluster lay a mean 0.07 eV (6%) from its values on the whole slab in our DFT code, mostly binding more, and 0.19 eV (25%) for one adsorption.", "zero_point_terms": "They are harmonic, from the vibrations of 11 atoms at and around the reacting bonds, with all the others held. DFT's are from central differences of 0.03 Å, which soften the turning of an X–H, so that a free H₂'s or HF's reads up to about 200i cm⁻¹. "}, "known_errors": ["Where 17 saddles from the same search were set against experiments, mostly for small molecules on silicon and metals, r²SCAN+rVV10's energy from the gas was off by 0.38 eV on average (70% of their mean size), and too low in 16. Against seven measured activation energies of eliminations from silanes, halodisilanes and germanes in the gas, r²SCAN+rVV10 with zero-point terms was off by 0.18 eV on average (8%), and missed our mark on the changes between like reactions (0.28 eV off, or about 100% of their mean size). On those molecules ωB97M-V (7%) and CCSD(T) (5%) met our marks. The highest step of one atom's removal didn't predict the measured activation energies of eight whole etches of Si and SiO₂, and missed our mark. Three of those, all by halogens or their atoms, had a stage for which no path to a stable product was found, and the other five were off by 0.8 eV on average (about 80%). These checks, and any counts of repeated searches, are from calculations in our DFT code, another code. The quickest 26 of 28 steps that were searched afresh in both codes had the same sort of outcome, though in one a search found only a part of the path. Their r²SCAN+rVV10 barriers and other energies differed by a mean 0.018 eV (under 2%), and by at most 0.05 eV but for two reaction energies (0.13 and 0.28 eV), whose searches probably found different products. The other 2 weren't compared.", "In a random 44 steps with a whole barrier, a harder search from another seed moved that by a mean 0.04 eV (3%), and lowered no highest saddle by over 0.05 eV, but in two it found only a barrier 0.3 or 0.5 eV (5 or 48%) higher. Of eight with a partial or stray path, it lowered one by 1.05 eV (75% of those barriers' mean). Of 11 with no barrier, it gave a saddle in one. ", "Energies are electronic ones, extrapolated to no smearing, with no zero-point, thermal or entropy terms and no spin–orbit coupling. They hold for this slab and coverage, and the slab's size wasn't varied for this case.", "A surface that earlier steps prepared may not be in its lowest form. "], "doubts": ["This is one patch of 1.5 nm² of one glass, whose sites differ from each other and from other patches'. It has strained small rings, and hollows about 5 Å deep. Its two silanols are a vicinal pair, with no hydrogen bond. One top Si is strongly flattened, and may be unusually reactive."], "reacting_bonds": {"mechanism_searched": "The reacting Si atom gains OH, and the O atom from which it parts gains H.", "site_and_mechanism": "directly", "bonds_to_form": ["Si79–O99", "O70–H100"], "bonds_to_break": ["O99–H100", "Si79–O70"]}, "outcome": "Two saddles were found on the path.", "values": [{"quantity": "barrier", "definition": "The energy of saddle 1 less that of the adsorbed complex. It's the path's largest rise from a minimum to a later saddle. The path itself starts 0.05 eV above the latter, and no barrier between those two was calculated. Each method takes its own largest such value, among the sound states that it calculated, so in RPBE it's from the adsorbed complex to saddle 2.", "eV": {"r²SCAN+rVV10": 1.58, "HSE06-D3(BJ)": 1.68, "rev-vdW-DF2": 1.52, "RPBE": 1.74, "ωB97M-V on a cluster": 1.67}, "agreement": "The slab's 3 methods with dispersion span 0.16 eV, or 10% of r²SCAN+rVV10's value.", "zero_point_term_to_add_eV": {"r²SCAN+rVV10": -0.07}}, {"quantity": "saddle's energy from the gas", "definition": "The energy of saddle 1 less that of the reactants apart. It's negative where the saddle lies below the gas's level.", "eV": {"r²SCAN+rVV10": 0.85, "HSE06-D3(BJ)": 0.99, "rev-vdW-DF2": 0.83, "RPBE": 1.6, "ωB97M-V on a cluster": 0.98}, "agreement": "The slab's 3 methods with dispersion agree on the sign, and span 0.16 eV, or 19% of r²SCAN+rVV10's value. RPBE, without dispersion, has the same sign as r²SCAN+rVV10.", "zero_point_term_to_add_eV": {"r²SCAN+rVV10": 0.04}}, {"quantity": "reverse barrier", "definition": "The energy of saddle 1 less that of the path's end. It's the largest such rise on the way back from the path's end. Each method takes its own largest such value, among the sound states that it calculated, so in RPBE it's from the path's end to saddle 2.", "eV": {"r²SCAN+rVV10": 1.29, "HSE06-D3(BJ)": 1.36, "rev-vdW-DF2": 1.22, "RPBE": 1.36, "ωB97M-V on a cluster": 1.37}, "agreement": "The slab's 3 methods with dispersion span 0.14 eV, or 11% of r²SCAN+rVV10's value.", "zero_point_term_to_add_eV": {"r²SCAN+rVV10": -0.03}}, {"quantity": "adsorption energy", "definition": "The energy of the adsorbed complex less that of the reactants apart. It's negative where the gas binds, before it reacts. Only places near the reacting sites were searched.", "eV": {"r²SCAN+rVV10": -0.73, "HSE06-D3(BJ)": -0.69, "rev-vdW-DF2": -0.69, "RPBE": -0.14, "ωB97M-V on a cluster": -0.69}, "agreement": "The slab's 3 methods with dispersion agree on the sign, and span 0.04 eV, or 5% of r²SCAN+rVV10's value. RPBE, without dispersion, has the same sign as r²SCAN+rVV10.", "zero_point_term_to_add_eV": {"r²SCAN+rVV10": 0.11}}, {"quantity": "reaction energy", "definition": "The energy of the path's end less that of the reactants apart. It's negative where the step releases energy. The product is the minimum in which this path ends, and may not be the lowest.", "eV": {"r²SCAN+rVV10": -0.44, "HSE06-D3(BJ)": -0.37, "rev-vdW-DF2": -0.39, "RPBE": 0.24, "ωB97M-V on a cluster": -0.39}, "agreement": "The slab's 3 methods with dispersion agree on the sign, and span 0.07 eV, or 16% of r²SCAN+rVV10's value. RPBE, without dispersion, has the opposite sign to r²SCAN+rVV10.", "zero_point_term_to_add_eV": {"r²SCAN+rVV10": 0.07}}, {"quantity": "reaction energy to the lowest product found", "definition": "The same equation's energy, to the lowest product of a separate search over sites and conformers, which a learned potential proposed and DFT relaxed. No path to that product was calculated. This case's series take this value. Its route or site: directly. In it O68 is bonded to H100 and Si62; Si79 is bonded to O99, O96, O94 and O70; O99 is bonded to H101 and Si79; H100 is bonded to O68.", "eV": {"r²SCAN+rVV10": -0.72, "HSE06-D3(BJ)": -0.68, "rev-vdW-DF2": -0.72, "RPBE": -0.28}, "agreement": "The slab's 3 methods with dispersion agree on the sign, and span 0.04 eV, or 6% of r²SCAN+rVV10's value. RPBE, without dispersion, has the same sign as r²SCAN+rVV10."}], "rate_constants": {"about": "log₁₀ of rates in s⁻¹ over one saddle at one site, by harmonic transition-state theory. Each takes its method's energies, and r²SCAN+rVV10's quantum vibrations of the atoms that the zero-point terms cover, with those under 50 cm⁻¹ raised to that. The spread is that of the methods with dispersion. It isn't the whole error, since tunnelling, other paths, anharmonic motion and the other atoms' entropy are left out. None is given where a barrier is too low for the theory, or from a molecule that the method binds by under 3kT. They haven't been checked against measurements, and aren't rates of growth or etching.", "tables": [{"of": "From the gas over saddle 1. It's for a free site and an ideal gas at 1 Torr, and holds while adsorbed molecules mostly desorb again. None is given where they would mostly fill the site. ", "rates": [{"celsius": 25, "log10_per_second": {"r²SCAN+rVV10": null, "HSE06-D3(BJ)": null, "rev-vdW-DF2": -12.7, "RPBE": -25.6, "ωB97M-V on a cluster": null}}, {"celsius": 250, "log10_per_second": {"r²SCAN+rVV10": -6.8, "HSE06-D3(BJ)": -8.2, "rev-vdW-DF2": -6.7, "RPBE": -14.0, "ωB97M-V on a cluster": -8.1}, "spread_in_decades": 1.5}, {"celsius": 600, "log10_per_second": {"r²SCAN+rVV10": -3.4, "HSE06-D3(BJ)": -4.2, "rev-vdW-DF2": -3.3, "RPBE": -7.7, "ωB97M-V on a cluster": -4.2}, "spread_in_decades": 0.9}]}, {"of": "From the adsorbed complex over saddle 1. The molecule can desorb instead, so this doesn't rank gases by how readily they react.", "rates": [{"celsius": 25, "log10_per_second": {"r²SCAN+rVV10": -13.6, "HSE06-D3(BJ)": -15.3, "rev-vdW-DF2": -12.7, "RPBE": null, "ωB97M-V on a cluster": -15.2}, "spread_in_decades": 2.6}, {"celsius": 250, "log10_per_second": {"r²SCAN+rVV10": -2.8, "HSE06-D3(BJ)": -3.7, "rev-vdW-DF2": -2.2, "RPBE": null, "ωB97M-V on a cluster": -3.6}, "spread_in_decades": 1.5}, {"celsius": 600, "log10_per_second": {"r²SCAN+rVV10": 3.0, "HSE06-D3(BJ)": 2.5, "rev-vdW-DF2": 3.3, "RPBE": null, "ωB97M-V on a cluster": 2.5}, "spread_in_decades": 0.8}]}, {"of": "Backwards from the path's end over saddle 1.", "rates": [{"celsius": 25, "log10_per_second": {"r²SCAN+rVV10": -9.4, "HSE06-D3(BJ)": -10.5, "rev-vdW-DF2": -8.2, "RPBE": -10.5, "ωB97M-V on a cluster": -10.8}, "spread_in_decades": 2.6}, {"celsius": 250, "log10_per_second": {"r²SCAN+rVV10": -0.4, "HSE06-D3(BJ)": -1.1, "rev-vdW-DF2": 0.2, "RPBE": -1.0, "ωB97M-V on a cluster": -1.3}, "spread_in_decades": 1.5}, {"celsius": 600, "log10_per_second": {"r²SCAN+rVV10": 4.3, "HSE06-D3(BJ)": 3.9, "rev-vdW-DF2": 4.7, "RPBE": 3.9, "ωB97M-V on a cluster": 3.8}, "spread_in_decades": 0.9}]}]}, "states": {"about": "All of these are r²SCAN+rVV10's, unless a key names another method. An atom's number is its place in the cell, and a bonded neighbour is any atom within about 1.3 times the sum of the covalent radii, which at a saddle can be a mere contact. Energies count from the surface before the step, with any arriving gas far away. An imaginary wavenumber is from DFT's curvature along a direction that the optimiser's model gave, so its size is roughly a lower limit. Stiff vibrations are the harmonic ones above 1300 cm⁻¹, of the atoms around the reacting bonds alone. A slab's gap and edges are those of the whole thin slab at its k-points, surface states and underside included, so they aren't the material's own. Where a molecule has no bound empty level, its LUMO is a state of its box. The dipole is the whole cell's, and is positive where its positive end is on top. Bader's charges are from VASP's smooth valence density, in basins that critic2 found, and in tests lay up to 0.23 e from those of our DFT code (about 6% of Si's, and 10% of H's). ", "in_order": [{"state": "the surface before the step", "is": "a minimum", "lengths_Å": {"Si79–O70": 1.61}, "stiff_vibrations_per_cm": [3649, 3834], "bonded_neighbours_Å": {"O70": "Si79 1.61, Si72 1.64", "Si79": "O70 1.61, O68 1.63, O96 1.63, O94 1.64"}, "bader_charges_e": {"O70": -1.63, "Si79": 3.23}, "gap_eV": {"r²SCAN+rVV10": 6.0, "HSE06-D3(BJ)": 7.1}, "band_edges_from_the_vacuum_eV": {"r²SCAN+rVV10": {"highest_filled": -7.82, "lowest_empty": -1.82}, "HSE06-D3(BJ)": {"highest_filled": -8.76, "lowest_empty": -1.66}}, "dipole_e_Å": -0.25, "angles_deg": {"Si79–O70–Si72": 127}}, {"state": "the arriving gas", "is": "a molecule of H₂O", "lengths_Å": {"O99–H100": 0.96}, "stiff_vibrations_per_cm": [1629, 3778, 3882], "bonded_neighbours_Å": {"O99": "H100 0.96, H101 0.96", "H100": "O99 0.96"}, "bader_charges_e": {"O99": -1.25, "H100": 0.62}, "homo_lumo_gap_eV": {"r²SCAN+rVV10": 7.19, "HSE06-D3(BJ)": 7.95}}, {"state": "the adsorbed complex", "is": "a minimum off the path, the lowest that was found with the gas whole, which may lie at another site", "energy_eV": -0.73, "lengths_Å": {"O99–H100": 0.96, "O99–H95": 1.76, "H101–O65": 1.9}, "stiff_vibrations_per_cm": [1628, 3391, 3565, 3606, 3826], "bonded_neighbours_Å": {"O65": "Si47 1.60, Si71 1.74", "H95": "O94 0.98", "O99": "H100 0.96, H101 0.97", "H100": "O99 0.96", "H101": "O99 0.97"}, "bader_charges_e": {"O65": -1.61, "H95": 0.72, "O99": -1.29, "H100": 0.63, "H101": 0.67, "sum over the atoms from the gas": 0.01}, "gap_eV": {"r²SCAN+rVV10": 5.8, "HSE06-D3(BJ)": 6.93}, "dipole_e_Å": -0.73, "other_bonds_since_the_reactants": "O50–Si71 formed"}, {"state": "the path's start", "is": "a minimum", "energy_eV": -0.69, "lengths_Å": {"Si79–O99": 3.33, "O70–H100": 2.39, "O99–H100": 0.97, "Si79–O70": 1.62}, "other_bonds_since_the_reactants": "O50–Si71 formed"}, {"state": "saddle 1", "is": "a saddle", "energy_eV": 0.85, "lengths_Å": {"Si79–O99": 1.83, "O70–H100": 1.1, "O99–H100": 1.4, "Si79–O70": 1.77}, "angles_deg": {"H100–O99–Si79": 76, "O70–Si79–O99": 75, "O99–H100–O70": 122, "Si79–O70–H100": 86}, "imaginary_wavenumber_per_cm": 862, "stiff_vibrations_per_cm": [2165, 3798, 3804, 3827], "bonded_neighbours_Å": {"O70": "H100 1.10, Si72 1.67, Si79 1.77", "Si79": "O94 1.66, O68 1.67, O96 1.69, O70 1.77, O99 1.83", "O99": "H101 0.96, Si79 1.83", "H100": "O70 1.10"}, "bader_charges_e": {"O70": -1.57, "Si79": 3.24, "O99": -1.41, "H100": 0.68, "sum over the atoms from the gas": -0.07}, "gap_eV": {"r²SCAN+rVV10": 5.73, "HSE06-D3(BJ)": 6.88}, "dipole_e_Å": -0.83, "other_bonds_since_the_reactants": "O50–Si71 formed"}, {"state": "intermediate 1", "is": "a minimum", "energy_eV": 0.44, "lengths_Å": {"Si79–O99": 1.67, "O70–H100": 1.0, "O99–H100": 2.57, "Si79–O70": 1.77}, "other_bonds_since_the_reactants": "O50–Si71 and Si72–O96 formed"}, {"state": "saddle 2", "is": "a saddle", "energy_eV": 0.68, "lengths_Å": {"Si79–O99": 1.66, "O70–H100": 0.97, "O99–H100": 2.42, "Si79–O70": 1.95}, "angles_deg": {"H100–O99–Si79": 75, "O70–Si79–O99": 85, "O99–H100–O70": 80, "Si79–O70–H100": 117}, "stiff_vibrations_per_cm": [3636, 3767, 3776, 3820], "bonded_neighbours_Å": {"O70": "H100 0.97, Si72 1.69, Si79 1.95", "Si79": "O94 1.66, O99 1.66, O96 1.69, O68 1.69, O70 1.95", "O99": "H101 0.96, Si79 1.66", "H100": "O70 0.97"}, "bader_charges_e": {"O70": -1.53, "Si79": 3.24, "O99": -1.5, "H100": 0.7, "sum over the atoms from the gas": -0.11}, "gap_eV": {"r²SCAN+rVV10": 5.67, "HSE06-D3(BJ)": 6.78}, "dipole_e_Å": -0.58, "other_bonds_since_the_reactants": "O50–Si71 formed"}, {"state": "the path's end", "is": "a minimum", "energy_eV": -0.44, "lengths_Å": {"Si79–O99": 1.62, "O70–H100": 0.96, "O99–H100": 4.23, "Si79–O70": 3.75}, "stiff_vibrations_per_cm": [3579, 3775, 3831, 3841], "bonded_neighbours_Å": {"O70": "H100 0.96, Si72 1.64", "Si79": "O96 1.60, O99 1.62, O68 1.64, O94 1.65", "O99": "H101 0.96, Si79 1.62", "H100": "O70 0.96"}, "bader_charges_e": {"O70": -1.46, "Si79": 3.23, "O99": -1.49, "H100": 0.67, "sum over the atoms from the gas": -0.14}, "gap_eV": {"r²SCAN+rVV10": 5.78, "HSE06-D3(BJ)": 6.89}, "dipole_e_Å": -0.45, "other_bonds_since_the_reactants": "O50–Si71 formed"}]}, "structures": {"about": "Positions in Å of the reacting groups and the atoms that hold them, with the vacuum along +z. The minima and saddles are r²SCAN+rVV10's. The slab is periodic in its plane, so two bonded atoms may be printed a cell apart.", "the path's start": "O68 11.51 6.04 13.11; O70 9.54 5.03 14.69; Si72 7.95 5.41 14.65; Si79 10.77 6.08 14.58; O94 11.86 5.72 15.73; O96 10.08 7.53 14.82; O99 11.45 3.05 15.81; H100 10.56 3.00 15.43; H101 11.96 2.41 15.30", "saddle 1": "O68 11.57 5.99 13.22; O70 9.34 4.94 14.99; Si72 7.78 5.44 14.70; Si79 10.86 5.80 14.72; O94 11.68 6.11 16.12; O96 9.96 7.23 14.69; O99 11.33 4.04 14.86; H100 9.94 4.02 14.99; H101 11.64 3.58 14.07", "saddle 2": "O68 11.54 6.19 13.10; O70 9.14 4.89 15.26; Si72 7.64 5.47 14.72; Si79 10.77 5.63 14.50; O94 11.65 5.91 15.88; O96 9.74 6.96 14.53; O99 11.16 4.06 14.13; H100 9.13 3.93 15.44; H101 10.72 3.26 14.45", "the path's end": "O68 11.51 6.03 13.02; O70 7.24 6.65 15.49; Si72 6.75 5.49 14.45; Si79 10.72 5.74 14.42; O94 11.83 5.56 15.63; O96 9.89 7.06 14.78; O99 9.80 4.42 14.26; H100 6.88 6.63 16.38; H101 9.97 3.56 14.67"}, "run_times": ["search for the lowest product with the learned potential PET-MAD and D3(BJ), 2 runs (98 to 101 atoms): 503 to 507 s each on 16 vCPUs (Intel Xeon).", "relaxations with the learned potential PET-MAD and D3(BJ) (98 atoms): 496 s on 8 vCPUs (AMD EPYC).", "search for the step's paths with the learned potential PET-MAD and D3(BJ) (101 atoms): 4,509 s on 16 vCPUs (AMD EPYC).", "starts for a second search with the learned potential PET-MAD and D3(BJ) (101 atoms): 437 s on 8 vCPUs (AMD EPYC).", "searches for saddles and their ends with a learned potential, and not DFT (101 atoms): 64 s on one shared H100.", "single points on a second search's paths with the learned potential PET-MAD and D3(BJ) (101 atoms): 142 s on 4 vCPUs (Intel Xeon).", "first guesses at the step's saddles with the learned potential PET-MAD and D3(BJ) (101 atoms): 259 s on 16 vCPUs (Intel Xeon).", "relaxations with a learned potential, and not DFT (101 atoms): 27 s on one shared H100.", "checks of the proposed structures with the learned potential PET-MAD and D3(BJ) (101 atoms): 17 s on 8 vCPUs (Intel Xeon).", "single points of a molecule or a capped cluster in HSE06-D3(BJ), ωB97M-V, r²SCAN+rVV10, in a triple-zeta basis, in PySCF, 5 runs (30 to 33 atoms): 269 to 498 s each on 16 vCPUs (AMD EPYC, Intel Xeon).", "single points of a molecule or a capped cluster in HSE06-D3(BJ), ωB97M-V, r²SCAN+rVV10, in a triple-zeta basis, in PySCF (3 atoms): 12 s on 8 vCPUs (AMD EPYC)."]}